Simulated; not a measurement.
{"fragment": "Al(N(CH3)2)2Cl", "formula": "AlC4H12N2Cl", "face": "CoAl(110)", "about": "Part of a network of reactions for the thermal atomic layer deposition of CoAl on itself. The slab was cut from the crystal at rev-vdW-DF2's lattice (a = 2.839 Å), and is 6.2 Å thick, with its lowest 50% of atoms held and Al and Co outermost. It's the face that NiAl and RhAl have lowest in rev-vdW-DF2, and its surface energy is 5% above that of CoAl's own lowest, (210), at the middle of the film's range of chemical potentials. In rev-vdW-DF2's tests of this slab with Cl, CO and an adatom, a finer k-mesh than the energies' moved an energy of adsorption by up to 0.02 eV (0.8%), a wider cell (where the site was the same) by 0.006 eV (0.3%), and more held layers by 0.04 eV (1.9%), where the percentages are of those energies' mean size. The clean slab has no moment in rev-vdW-DF2, but r²SCAN+rVV10 has a magnetic state that is 41 meV an atom lower, which isn't used.", "method": "Plane-wave PAW DFT. rev-vdW-DF2 made the structures and vibrations, from starts that learned potentials proposed, and r²SCAN+rVV10, optB88-vdW and RPBE are single points on those structures. optB88-vdW is close kin to rev-vdW-DF2, so their agreement shows little, and RPBE has no dispersion, so it binds large fragments too weakly. A star marks what is adsorbed. Each fragment is alone in its cell on a clean face, where a film that grows is crowded and rough. Energies are electronic, with no zero-point energy unless they say so. The slab is Al32Co32, with its lowest 32 atoms held, in a cell of 0.91 nm² by 22.5 Å, with a dipole correction. Its k-mesh is 2×2 shifted for structures and 3×3 shifted for energies, which are extrapolated from a Gaussian smearing of 0.2 eV. Each energy had a search for lower electronic states. rev-vdW-DF2's also tested for a magnet, and the other methods have spin only where it found one. Free molecules and solids were relaxed in rev-vdW-DF2 too, in cells and meshes of their own, and each method has one cutoff for them and the slab. Atoms count as bonded within 1.22 times the sum of their covalent radii plus 0.1 Å, and hollows of different stacking aren't told apart. Wavenumbers are with the slab held still, so by the reduced mass the stretch of a bond to one of its atoms is too low, by up to about half where that atom is much the lighter.", "search": "The learned potential PET-MAD relaxed 112 starts, which were made by docking it at random sites. It then tried 96 changes to the lowest. Another learned potential relaxed 144 more starts. DFT relaxed 5 of the proposed structures.", "known_errors": ["Against 9 binding energies of H, O and small molecules on Ru, Rh and Ir, derived from measurements, the mean absolute error was 0.33 eV (29% of the mean size) in rev-vdW-DF2, 0.49 (43%) in r²SCAN+rVV10, 0.33 (29%) in optB88-vdW and 0.29 (25%) in RPBE. In rev-vdW-DF2, all of them were too strong. RPBE's error is mostly that of NH₃ and two alkanes, which it binds too weakly or not at all. In rev-vdW-DF2, 7 differences between them of over 0.2 eV (0.61 on average) were 25% off, and 100% had the right sign. So rev-vdW-DF2 missed our pass mark (0.2 eV and 25%, with differences under 50% off and 85% right in sign). Trends between faces are barely tested. No measured case had a halogen, a precursor or a large ligand, or was on Mo or a compound.", "In all 26 whole reactions that were checked against tabulated enthalpies (of metal halides, carbonyls and RuO₄), all four methods put the way from the gaseous precursor to the film too far uphill, by a mean 1.6 to 1.9 eV a molecule (47% to 57% of the mean size). Their spread doesn't show this error, and how it's shared among the steps is unknown.", "A random 75 early fragments were searched again, about three times as hard and from another seed. In rev-vdW-DF2 that found a state over 0.1 eV lower (3% of a mean formation energy) in 6 of them, by at most 0.8 eV. The larger ones among them had had about 50 to 65 starts on PET-MAD, where later ones have 112."], "first_starts_that_became_something_else_on_PET-MAD": {"Al(N(CH3)2)2* + Cl*": 26, "Al(N(CH3)2)Cl* + N(CH3)2*": 1}, "adsorption_energy_eV": {"reaction": "Al(N(CH3)2)2Cl(g) → Al(N(CH3)2)2Cl*", "rev-vdW-DF2": -2.62, "r²SCAN+rVV10": -2.7, "optB88-vdW": -2.74, "RPBE": -0.98, "range": "1.76 eV, 78% of their mean size (0.12 eV without RPBE)", "signs": "agree"}, "formation_energy_eV": {"reaction": "Al(solid) + 4 CH4(g) + 2 NH3(g) + HCl(g) → Al(N(CH3)2)2Cl* + 5.5 H2(g)", "rev-vdW-DF2": -0.43, "r²SCAN+rVV10": -0.06, "optB88-vdW": -0.88, "RPBE": 2.21, "range": "3.09 eV, 345% of their mean size (0.82 eV without RPBE)", "signs": "differ, but only by RPBE's"}, "desorption": {"about": "Whole, by detailed balance with an ideal gas, assuming that every collision sticks with no barrier, on 15 sites a nm². It may react sooner. The adsorbate's atoms vibrate harmonically on a rigid slab, with imaginary modes and those under 50 cm⁻¹ raised to that, which understates the entropy of what is loosely bound.", "°C": [200, 300, 400], "rev-vdW-DF2_zero_point_change_on_adsorbing_eV": 0.05, "free_energy_of_adsorption_at_10_Pa_eV": {"rev-vdW-DF2": [-1.05, -0.74, -0.43], "r²SCAN+rVV10": [-1.14, -0.82, -0.51], "optB88-vdW": [-1.18, -0.86, -0.55], "RPBE": [0.58, 0.89, 1.2]}, "log10_rate_constant_per_s": {"rev-vdW-DF2": [-7.4, -2.7, 0.5], "r²SCAN+rVV10": [-8.3, -3.4, -0.1], "optB88-vdW": [-8.7, -3.8, -0.4], "RPBE": [10.0, 11.6, 12.8], "range": [18.7, 15.4, 13.2], "range_without_RPBE": [1.3, 1.1, 0.9]}}, "in_rev-vdW-DF2": {"bonded": "Al to 2 Al and 1 Co; N to 1 Al (×2)", "bonds_to_the_slab_Å": {"Al1–Co(s)": [2.37], "Al1–Al(s)": [2.87, 2.87], "N6–Al(s)": [2.06], "N15–Al(s)": [2.06]}, "own_bonds_Å": {"Al1–N6": 1.98, "C2–N6": 1.48, "N6–C7": 1.48, "Al1–N15": 1.98, "C11–N15": 1.48, "N15–C16": 1.48, "Al1–Cl20": 2.18}, "bader_charge_e": -0.34, "bader_charges_e": {"Al1": 2.23, "C2": 0.29, "N6": -1.48, "C7": 0.29, "C11": 0.29, "N15": -1.48, "C16": 0.29, "Cl20": -0.83}, "work_function_eV": {"clean": 5.0, "with_it": 4.57}, "d_band_centre_of_the_bonded_atoms_when_clean_eV": -0.72, "largest_move_of_a_slab_atom_Å": 0.37, "wavenumbers_cm-1": "53 57 72 83 142 147 173 185 194 196 206 224 249 258 267 277 331 359 361 421 429 472 499 514 874 880 1016 1019 1073 1076 1084 1089 1133 1137 1200 1201 1380 1383 1407 1410 1413 1417 1427 1429 1432 1444 1450 1457 2888 2891 2899 2899 2941 2944 2967 2968 2984 2988 2988 3000", "poses_and_their_eV_above_it_on_the_structures_mesh": [["Al to 2 Al and 1 Co; N to 1 Al (×2)", 0.0], ["Al to 2 Al and 1 Co; N to 1 Al (×2)", 0.13], ["Al to 2 Al and 2 Co; N to 1 Co; N to 1 Al", 0.3], ["Al to 1 Al and 2 Co; N to 1 Co (×2)", 0.39], ["Al to 1 Al and 2 Co; N to 1 Co; Cl to 1 Co", 0.64]], "structure_Å": "Al1 0.00 0.00 2.12; C2 2.16 -1.69 3.07; H3 2.69 -2.65 2.97; H4 2.04 -1.45 4.14; H5 2.78 -0.91 2.61; N6 0.83 -1.77 2.40; C7 0.07 -2.84 3.08; H8 -0.89 -3.01 2.58; H9 -0.12 -2.58 4.14; H10 0.63 -3.79 3.05; C11 -2.70 -0.89 3.08; H12 -2.54 -1.85 2.57; H13 -3.78 -0.67 3.05; H14 -2.39 -0.98 4.14; N15 -1.95 0.19 2.40; C16 -2.31 1.47 3.07; H17 -2.05 1.44 4.14; H18 -1.78 2.32 2.61; H19 -3.40 1.65 2.97; Cl20 0.92 1.31 3.60; Al(s) 1.00 -2.04 0.37; Al(s) -2.26 0.26 0.37; Co(s) 0.19 0.27 -0.22"}, "run_times": ["a search for a fragment's poses with the learned potential PET-MAD (84 atoms): 1,715 s on 16 vCPUs (Intel Xeon).", "relaxations with a learned potential, and not DFT (84 atoms): 41 s on one shared H100.", "rev-vdW-DF2 relaxation of a slab, 6 runs (64 to 84 atoms): 17 to 197 s each on 16 vCPUs (AMD EPYC, Intel Xeon).", "rev-vdW-DF2 single point on a slab, with a search for lower electronic states, 3 runs (64 to 84 atoms): 11 to 232 s each on 16 vCPUs (AMD EPYC).", "r²SCAN+rVV10 single point on a slab, with a search for lower electronic states, 2 runs (64 to 84 atoms): 62 to 115 s each on 16 vCPUs (AMD EPYC).", "optB88-vdW single point on a slab, with a search for lower electronic states, 2 runs (64 to 84 atoms): 23 to 25 s each on 16 vCPUs (AMD EPYC).", "RPBE single point on a slab, with a search for lower electronic states, 2 runs (64 to 84 atoms): 15 to 35 s each on 16 vCPUs (AMD EPYC).", "rev-vdW-DF2 force constants of an adsorbate by finite differences in the DFT code, 4 runs (84 atoms): 258 to 796 s each on 16 vCPUs (AMD EPYC, Intel Xeon)."]}